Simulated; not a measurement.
{"formula": "Ba2CaBi2CuF14", "space_group": "C2/c", "property": "magnetic ground state among collinear orders", "method": {"name": "r²SCAN+U (U = 3 eV on Cu)", "program": "dft", "known_error": "It can choose the wrong order, or give one to a crystal that really has none, and on three antiferromagnets of divalent Cu in our tests, r²SCAN with a U made the strongest coupling 1.3 to 1.9 times the measured one. Its competing phases and elements may have used any of our builds. Put on one zero, their energies agreed within 0.13 meV per atom in nine of ten, but about one magnetic run in fifty ended in another state."}, "notes": ["The moments are spins alone, and a site's is that within a sphere whose radius is about 0.4 of its atom's shortest bond.", "A label such as F1 counts that element's sites, in the structure's order.", "The values with spin–orbit coupling rest on a further run, with no atom moved and the spins started along c. All the others leave it out.", "This is the lowest state found from ten collinear starts.", "In our tests on five chlorides and bromides, the gap in r²SCAN with a U was up to 1.5 eV too narrow. We have tested no fluoride, whose gap may be several eV too narrow.", "Where Cu is beyond divalent, the gap and the moments can be false: r²SCAN with a U gave both to LaCuO₃, whose films are paramagnetic metals (Wang et al., arXiv:2504.07369, 2025)."], "caution": "Some of these results are doubtful; see the notes after them.", "values": {"magnetic_order": "ferromagnetic", "kind_of_order_is_decided_in_this_method": false, "net_moment_μB_per_formula_unit": 1.0, "magnetisation_T": 0.037, "site_moments_μB": {"Cu": 0.8, "F1": 0.04, "F3": 0.05}, "with_spin_orbit": {"sizes_of_spin_moments_μB": {"Cu": 0.8}, "net_spin_moment_μB_per_formula_unit": 1.0}, "without_it_on_the_same_k_points": {"sizes_of_spin_moments_μB": {"Cu": 0.8}, "net_spin_moment_μB_per_formula_unit": 1.0}}, "structure": {"cell": {"a": 13.957, "b": 5.417, "c": 16.542, "beta": 91.65}, "sites": [["Ba", "8f", 0.1884, 0.4192, 0.3832], ["Ca", "4e", 0, 0.968, 0.25], ["Bi", "8f", 0.0984, 0.4786, 0.1209], ["Cu", "4a", 0, 0, 0], ["F", "8f", 0.0204, 0.1214, 0.3877], ["F", "8f", 0.0362, 0.3589, 0.8274], ["F", "8f", 0.0705, 0.2934, 0.9844], ["F", "8f", 0.1172, 0.2648, 0.2378], ["F", "8f", 0.1425, 0.215, 0.5301], ["F", "8f", 0.1506, 0.2161, 0.6961], ["F", "8f", 0.2461, 0.1016, 0.8886]], "relaxed_in": "r²SCAN+U (U = 3 eV on Cu)", "starting_structure": "a calculated one from the Alexandria database"}, "ground_state": {"method": "r²SCAN+U", "program": "dft", "energy_above_hull_meV_per_atom": 54}, "notes_on_the_results": {"notes": ["The lowest orders that were compared lie within 1 meV per magnetic atom of each other, so in this method the crystal would order only below about 10 K, if at all, unless other pairs of spins couple more strongly.", "The magnetic order is undecided, since the lowest states are too close to rank with confidence. One of them has opposed spins and no net moment, and the values are for another.", "The electrons with a U may settle in several states, and this is the lowest that a search found in this cell."]}}